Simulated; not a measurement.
{"formula": "CsV3O(PO4)(P2O7)2", "space_group": "Cm", "property": "Bader charges", "method": {"name": "r²SCAN+U (U = 1 eV on V), with Bader's analysis of the density", "program": "our DFT code", "known_error": "In our tests on over 100 crystals, our DFT code's and VASP's mean charges of an element differed by 0.01 e in the median, and by about 0.3 e at most, in perchlorates, where our DFT code's match a calculation with all the electrons."}, "notes": ["Sites are numbered by element in the order of the structure's list, and are given only where an element's atoms differ by 0.05 e or more.", "A Bader charge is not an oxidation state: in a salt it's usually smaller, and in an alloy it also counts how the atoms share the space.", "Our own script averages the atoms' charges, and gives any maximum of the density on a bond between two like atoms of a non-metal or metalloid to those atoms.", "The remaining notes are on the crystal's structure and ground state.", "r²SCAN+U can choose the wrong magnetic order, or give one to a crystal that really has none.", "A U can give moments to a compound with one d electron that really has none, as it does the metal SrVO₃, and VO₂, whose ions really pair."], "structure": {"cell": {"a": 9.317, "b": 14.003, "c": 6.266, "beta": 105.43}, "sites": [["Cs", "2a", -0.0017, 0, 0.0029], ["V", "2a", 0.3333, 0, 0.6806], ["V", "4b", 0.2282, 0.376, 0.346], ["P", "2a", 0.4269, 0, 0.2213], ["P", "4b", 0.0953, 0.1845, 0.524], ["P", "4b", 0.1336, 0.3544, 0.7978], ["O", "2a", 0.3216, 0, 0.3743], ["O", "2a", 0.3257, 0, 0.9823], ["O", "2a", 0.7722, 0, 0.3402], ["O", "4b", 0.0211, 0.4096, 0.2629], ["O", "4b", 0.095, 0.2449, 0.7407], ["O", "4b", 0.1721, 0.2434, 0.3825], ["O", "4b", 0.1758, 0.0939, 0.6164], ["O", "4b", 0.2209, 0.3568, 0.0379], ["O", "4b", 0.2366, 0.3883, 0.6611], ["O", "4b", 0.436, 0.337, 0.4035], ["O", "4b", 0.4842, 0.0961, 0.7484]], "relaxed_in": "r²SCAN+U (U = 1 eV on V)", "starting_structure": "a guess, made by putting other elements into another crystal's structure, and relaxing or resizing it with learned potentials"}, "values": {"mean_charges_e": {"Cs": 0.93, "V": 2.34, "P": 3.9, "O": -1.45}, "charges_of_unlike_sites_e": {"O1": -1.42, "O2": -1.43, "O3": -0.98, "O4": -1.44, "O5": -1.6, "O6": -1.45, "O7": -1.47, "O8": -1.47, "O9": -1.47, "O10": -1.48, "O11": -1.46}, "mean_basin_volumes_Å3": {"Cs": 37.2, "V": 6.8, "P": 2.8, "O": 15.7}}, "ground_state": {"method": "r²SCAN+U", "program": "our DFT code", "energy_above_hull_meV_per_atom": 0, "magnetic_order": "ferromagnetic"}, "notes_on_the_results": {"notes": ["The basins leave out 6% of the cell, where the density is under 0.001 electrons per bohr³."]}, "run_times": {"this_property": ["Our DFT code, r²SCAN+U single point with Bader charges (28 atoms, 96 k-points, spin-polarised): 70 s on 16 vCPUs (AMD EPYC)."]}}